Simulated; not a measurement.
{"formula": "La2NiAu", "space_group": "Pmc2_1", "property": "orbital make-up of the electronic states", "method": {"name": "r²SCAN, with Löwdin's projections of the states", "program": "our DFT code", "known_error": "In our tests on 61 crystals, our DFT code and VASP agreed within 0.05 eV on a centre and 1 point on a share nine times in ten, but another choice of orbitals often changes a share by 10 to 60% of itself, and typically moves a centre by 0.1 eV, or by 0.3 for an early metal's d and 0.7 for a metal's p."}, "notes": ["Our DFT code projects the states on free atoms' orbitals, made orthogonal by Löwdin's method, and our own script averages over energy, so counts and shares are approximate.", "A shell's centre is the mean energy of the middle 80% of its filled states, over all its element's atoms, and its marks are the means around their 10% and 90% points. Its count includes its share of the bonds, so a formally empty shell has one too.", "Energies are from the Fermi level, and states are counted down to −12 eV, or −17 for La 5d. A shell may have gaps between its marks, so its centre is a mean and needn't be a level. Weight in a distant band can pull a mark far out, and the centre too.", "Densities of states are of both spins, and are converged to about 5%, except beside narrow peaks and in dips. Those at the Fermi level are averaged over about 0.1 eV, so beside a steep edge they take in its tail.", "The rest of the states lies in shells that aren't named, such as most elements' outer s, or in no orbital, as between the atoms. Most metals' empty p shells aren't projected on, so their neighbours' counts and shares take in part of that weight.", "The d shell of La is wide enough to take in part of the neighbours' states, so its weight in the filled states and at the Fermi level can be too high.", "The f shell of La is empty in the free atom, so its count is mixed in from other states, and its weight in the filled states and at the Fermi level depends much on the projection.", "These states are calculated without spin–orbit coupling, which would split Au 5d."], "caution": "The crystal's structure or ground state is in some doubt; see the notes after the results.", "structure": {"cell": {"a": 4.661, "b": 5.759, "c": 7.552}, "sites": [["La", "2a", 0, 0.1337, 0], ["La", "2b", 0.5, 0.3898, 0.3678], ["Ni", "2a", 0, 0.3865, 0.6388], ["Au", "2b", 0.5, 0.1131, 0.7172]], "relaxed_in": "r²SCAN", "starting_structure": "a calculated one from the Open Quantum Materials Database"}, "values": {"filled_shells": {"La 5d": {"electrons_per_atom": 2.3, "centre_eV": -1.95, "lower_mark_eV": -5.2, "upper_mark_eV": -0.2}, "La 4f": {"electrons_per_atom": 0.2, "centre_eV": -1.79, "lower_mark_eV": -5.2, "upper_mark_eV": -0.2}, "Ni 3d": {"electrons_per_atom": 8.9, "centre_eV": -1.59, "lower_mark_eV": -2.0, "upper_mark_eV": -1.2}, "Au 5d": {"electrons_per_atom": 9.5, "centre_eV": -5.25, "lower_mark_eV": -5.5, "upper_mark_eV": -4.7}}, "states_at_the_fermi_level_per_eV_per_atom": 0.93, "mean_states_per_eV_per_atom_in_ranges_from_the_fermi_level": {"−1.5 to 0 eV": 1.04, "−0.3 to 0 eV": 0.83, "0 to 0.3 eV": 0.84, "0 to 1.5 eV": 1.18}, "shares_at_the_fermi_level_percent": {"La 5d": 64, "Ni 3d": 9, "La 4f": 6, "Au 5d": 2, "the rest": 19}, "states_at_the_fermi_level_per_eV_per_atom_of_its_element": {"La 5d": 1.2, "La 4f": 0.11, "Ni 3d": 0.34, "Au 5d": 0.063}}, "ground_state": {"method": "r²SCAN", "program": "our DFT code", "energy_above_hull_meV_per_atom": 33, "magnetic_order": "none"}, "notes_on_the_results": {"notes": ["Within 1.5 eV of the Fermi level the density of states, per eV and atom and averaged over about 0.1 eV, is highest (4.15) at the lower end of that range. Within 1.5 eV of the Fermi level it is lowest (0.19) at −1.10 eV.", "The remaining notes are on the crystal's structure and ground state.", "The crystal lies 33 meV per atom above another structure of this formula, one built by analogy with a form of La₂NiSb, in space group Pnma."]}, "run_times": {"this_property": ["Our DFT code, r²SCAN single point with density of states (8 atoms, 240 k-points, 1,512-point k-mesh for the density of states): 43 s on 16 vCPUs (AMD EPYC)."]}}